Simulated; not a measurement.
{"step": "SiI2CH2CHCH2* → SiICH2CHCH2* + I*", "face": "δ-Ni₂Si(100)", "about": "Part of a network of reactions for the thermal atomic layer deposition of Ni2Si on itself. The slab was cut from the crystal at rev-vdW-DF2's lattice (a = 5.016, b = 3.715, c = 7.040 Å), and is 6.9 Å thick, with its lowest 44% of atoms held and Ni outermost. In rev-vdW-DF2 it had the lowest surface energy, by only 1 to 3%, of 57 endings of 9 low-index faces that aren't polar, each in its smallest cell, at chemical potentials midway between those of the film's equilibria with its two neighbouring solids. In rev-vdW-DF2's tests of this slab with Cl, CO and an adatom, a finer k-mesh than the energies' moved an energy of adsorption by up to 0.007 eV (0.5%), a wider cell (where the site was the same) by 0.009 eV (0.7%), and more held layers by 0.07 eV (5.0%), where the percentages are of those energies' mean size. The film is taken to be this form of the crystal, though it may grow in another, or be amorphous.", "method": "Plane-wave PAW DFT in our DFT code. rev-vdW-DF2 made the structures and vibrations, from starts that learned potentials proposed, and r²SCAN+rVV10, optB88-vdW and RPBE are single points on those structures. optB88-vdW is close kin to rev-vdW-DF2, so their agreement shows little, and RPBE has no dispersion, so it binds large fragments too weakly. A star marks what is adsorbed. Each fragment is alone in its cell on a clean face, where a film that grows is crowded and rough. Energies are electronic, with no zero-point energy unless they say so. The slab is Ni48Si24, with its lowest 32 atoms held, in a cell of 1.05 nm² by 22.5 Å, with a dipole correction. Its k-mesh is 2×2 shifted for structures and 3×3 for energies, which are extrapolated from a Gaussian smearing of 0.2 eV. Each energy had a search for lower electronic states. rev-vdW-DF2's also tested for a magnet, and the other methods have spin only where it found one. Wavenumbers are with the slab held still, so by the reduced mass the stretch of a bond to one of its atoms is too low, by up to about half where that atom is much the lighter. Reactants and products are each at their lowest found, and apart, from runs that aren't among those timed here. Atoms count as bonded within 1.22 times the sum of their covalent radii plus 0.1 Å, and hollows of different stacking aren't told apart.", "search": "The learned potential PET-MAD began 18 scans and 40 guesses with the bonds half made, and refined the lowest, which it also tried at 24 other places. Another learned potential climbed from 32 copies of the lowest tops. DFT tried 2 of the lowest paths, and a lower one may exist. Moves between sites and conformers are taken to be faster than the step. One calculator jumped between all these structures, which is the likely cause of any warning on its trajectory's energy.", "known_errors": ["Against 15 barriers of small molecules on Ru, Rh, Ir and NiAl, derived from measurements (three are those of functionals that match molecular beams, one of them RPBE), the mean absolute error was 0.41 eV (46% of the mean size) in rev-vdW-DF2, 0.50 (55%) in r²SCAN+rVV10, 0.35 (39%) in optB88-vdW and 0.16 (18%) in RPBE. On average rev-vdW-DF2 put the 7 from the gas 0.56 eV (77%) too low, the 5 splittings on the surface 0.29 eV (31%) too low and the 3 recombinations 0.28 eV (22%) too high. In rev-vdW-DF2, 29 differences between them of over 0.2 eV (0.87 on average) were 58% off, and 86% had the right sign. So rev-vdW-DF2 missed our pass mark (0.2 eV and 25%, with differences under 50% off and 85% right in sign). RPBE met it. Trends between faces are barely tested. No measured case had a halogen, a precursor or a large ligand, or was on Mo or a silicide.", "A random 162 steps were searched again on PET-MAD alone, about three times as hard and from another seed. In rev-vdW-DF2 its top was over 0.1 eV lower (about 14% of a typical barrier) in 24, and that much higher in 11. Only 10 of the lower ones were converged saddles that lead to the products, and those were at most 0.5 eV lower.", "As a test of the program alone, VASP made r²SCAN+rVV10 single points on the same structures for 1099 steps of smaller fragments without spin. Its barriers differed from our DFT code's by a mean 0.004 eV (0.6% of their mean size), and by at most 0.03."], "outcome": "The top is a saddle that was converged on DFT's forces, with a negative curvature along its mode. DFT relaxations from its two sides gave the structures before and after it. Those could stop at 0.05 eV/Å, so either may be a shelf and no true minimum.", "top_above_the_reactants_eV": {"rev-vdW-DF2": 0.01, "r²SCAN+rVV10": 0.01, "optB88-vdW": 0.02, "RPBE": 0.02, "range": "0.01 eV, of values near zero (0.01 eV without RPBE)"}, "reaction_energy_eV": {"rev-vdW-DF2": -0.32, "r²SCAN+rVV10": -0.31, "optB88-vdW": -0.28, "RPBE": -0.33, "range": "0.05 eV, 16% of their mean size (0.04 eV without RPBE)", "signs": "agree"}, "rates": {"about": "By transition-state theory, at kT/h over the highest in free energy of the top and the two sides, with no tunnelling, diffusion or count of equivalent paths. Where two fragments meet, a constant is per site, and is to be multiplied by both coverages. The adsorbate's atoms vibrate harmonically on a rigid slab, with imaginary modes and those under 50 cm⁻¹ raised to that, which understates the entropy of what is loosely bound.", "°C": [200, 300, 400], "forward": {"rev-vdW-DF2_zero_point_change_to_the_top_eV": 0.0, "rev-vdW-DF2_prefactor_over_the_top_at_300_°C_per_s": "1.7e+12", "log10_rate_constant_per_s": {"rev-vdW-DF2": [12.1, 12.1, 12.2], "r²SCAN+rVV10": [12.1, 12.2, 12.2], "optB88-vdW": [12.1, 12.1, 12.2], "RPBE": [12.1, 12.1, 12.1], "range": [0.0, 0.1, 0.1], "range_without_RPBE": [0.0, 0.1, 0.0]}}, "backward": {"rev-vdW-DF2_zero_point_change_to_the_top_eV": 0.0, "rev-vdW-DF2_prefactor_over_the_top_at_300_°C_per_s": "1.9e+12", "log10_rate_constant_per_s": {"rev-vdW-DF2": [8.8, 9.4, 9.8], "r²SCAN+rVV10": [8.9, 9.5, 9.9], "optB88-vdW": [9.1, 9.6, 10.0], "RPBE": [8.6, 9.2, 9.7], "range": [0.5, 0.4, 0.3], "range_without_RPBE": [0.3, 0.2, 0.2]}}}, "in_rev-vdW-DF2": {"apart": {"SiI2CH2CHCH2*": "C to 1 Ni (×2); Si to 3 Ni and 2 Si; I to 1 Ni (×2)", "SiICH2CHCH2*": "C to 1 Ni (×2); Si to 3 Ni and 2 Si; I to 1 Ni", "I*": "I to 2 Ni"}, "along_the_path": {"before": {"eV_against_the_top_on_the_structures_mesh": -0.01, "parting_Si9–I10_Å": 2.84, "bonded": "C to 1 Ni (×2); Si to 3 Ni and 2 Si; I to 1 Ni (×2)"}, "top": {"eV_against_the_top_on_the_structures_mesh": 0.0, "parting_Si9–I10_Å": 3.19, "bonded": "C to 1 Ni (×2); Si to 3 Ni and 2 Si; I to 1 Ni (×2)"}, "after": {"eV_against_the_top_on_the_structures_mesh": -0.3, "parting_Si9–I10_Å": 3.87, "bonded": "C to 1 Ni (×2); Si to 3 Ni and 2 Si; I to 2 Ni; I to 1 Ni"}}, "at_the_top": {"bonds_to_the_slab_Å": {"C1–Ni(s)": [2.04], "C4–Ni(s)": [2.13], "Si9–Ni(s)": [2.25, 2.31, 2.4], "Si9–Si(s)": [2.83, 2.86], "I10–Ni(s)": [2.5], "I11–Ni(s)": [2.55]}, "own_bonds_Å": {"C1–C4": 1.42, "C4–C6": 1.51, "C6–Si9": 1.92, "Si9–I11": 2.71}, "bader_charge_e": -0.06, "bader_charges_e": {"C1": -0.14, "C4": -0.11, "C6": -0.64, "Si9": 1.22, "I10": -0.3, "I11": -0.3}, "work_function_eV": {"clean": 4.95, "with_it": 4.78}, "d_band_centre_of_the_bonded_atoms_when_clean_eV": -1.55, "largest_move_of_a_slab_atom_Å": 0.62, "wavenumbers_cm-1": "13i 29 35 57 101 111 123 158 170 206 246 296 352 384 427 669 687 749 884 900 940 1029 1114 1159 1201 1343 1367 1444 2923 2967 3006 3009 3091", "structure_Å": "C1 0.00 0.00 1.94; H2 -1.03 0.18 2.24; H3 0.43 -0.95 2.26; C4 0.87 1.11 1.77; H5 1.94 0.93 1.92; C6 0.42 2.52 2.07; H7 0.62 2.74 3.13; H8 -0.66 2.64 1.90; Si9 1.34 3.87 1.05; I10 4.14 3.20 2.41; I11 1.10 6.06 2.63; Ni(s) 0.31 0.19 -0.07; Ni(s) 1.34 3.94 -1.35; Si(s) 1.86 1.73 -0.73; Si(s) -0.87 4.37 -0.69; Ni(s) 3.31 3.44 0.06; Ni(s) 0.73 5.89 0.10"}}, "run_times": ["a search for a fragment's poses with the learned potential PET-MAD (83 atoms): 620 s on 16 vCPUs (AMD EPYC).", "a search for a step's saddles with the learned potential PET-MAD (83 atoms): 761 s on 16 vCPUs (AMD EPYC).", "rev-vdW-DF2 search for a saddle and its ends in our DFT code, with the learned potential PET-MAD choosing the steps (83 atoms): 534 s on 16 vCPUs (Intel Xeon).", "rev-vdW-DF2 relaxation of a slab in our DFT code (72 atoms): 23 s on 16 vCPUs (AMD EPYC).", "rev-vdW-DF2 single point on a slab in our DFT code, with a search for lower electronic states, 3 runs (72 to 83 atoms): 21 to 323 s each on 16 vCPUs (AMD EPYC).", "r²SCAN+rVV10 single point on a slab in our DFT code, with a search for lower electronic states, 2 runs (72 to 83 atoms): 89 to 112 s each on 16 vCPUs (AMD EPYC).", "optB88-vdW single point on a slab in our DFT code, with a search for lower electronic states, 2 runs (72 to 83 atoms): 32 to 493 s each on 16 vCPUs (AMD EPYC, Intel Xeon).", "RPBE single point on a slab in our DFT code, with a search for lower electronic states, 2 runs (72 to 83 atoms): 26 to 35 s each on 16 vCPUs (AMD EPYC).", "searches for saddles and their ends with a learned potential, and not DFT (83 atoms): 18 s on one shared H100.", "rev-vdW-DF2 force constants of an adsorbate by finite differences in our DFT code, 2 runs (83 atoms): 786 to 1,172 s each on 16 vCPUs (Intel Xeon)."]}